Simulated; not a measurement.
{"fragment": "CNH", "formula": "CHN", "face": "NiAl(110)", "about": "Part of a network of reactions for the thermal atomic layer deposition of NiAl on itself. The slab was cut from the crystal at rev-vdW-DF2's lattice (a = 2.881 Å), and is 6.2 Å thick, with its lowest 50% of atoms held and Al and Ni outermost. In rev-vdW-DF2 it had the lowest surface energy of 8 endings of 5 low-index faces that aren't polar, each in its smallest cell, at chemical potentials midway between those of the film's equilibria with its two neighbouring solids. In rev-vdW-DF2's tests of this slab with Cl, CO and an adatom, a finer k-mesh than the energies' moved an energy of adsorption by up to 0.02 eV (1.2%), a wider cell (where the site was the same) by 0.01 eV (1.1%), and more held layers by 0.04 eV (2.9%), where the percentages are of those energies' mean size.", "method": "Plane-wave PAW DFT. rev-vdW-DF2 made the structures and vibrations, from starts that learned potentials proposed, and r²SCAN+rVV10, optB88-vdW and RPBE are single points on those structures. optB88-vdW is close kin to rev-vdW-DF2, so their agreement shows little, and RPBE has no dispersion, so it binds large fragments too weakly. A star marks what is adsorbed. Each fragment is alone in its cell on a clean face, where a film that grows is crowded and rough. Energies are electronic, with no zero-point energy unless they say so. The slab is Al32Ni32, with its lowest 32 atoms held, in a cell of 0.94 nm² by 22.5 Å, with a dipole correction. Its k-mesh is 2×2 shifted for structures and 3×3 for energies, which are extrapolated from a Gaussian smearing of 0.2 eV. Each energy had a search for lower electronic states. rev-vdW-DF2's also tested for a magnet, and the other methods have spin only where it found one. Free molecules and solids were relaxed in rev-vdW-DF2 too, in cells and meshes of their own, and each method has one cutoff for them and the slab. Atoms count as bonded within 1.22 times the sum of their covalent radii plus 0.1 Å, and hollows of different stacking aren't told apart. Wavenumbers are with the slab held still, so by the reduced mass the stretch of a bond to one of its atoms is too low, by up to about half where that atom is much the lighter.", "search": "The learned potential PET-MAD relaxed 40 starts, which were made by docking it at random sites. It then tried 16 changes to the lowest. Another learned potential relaxed 96 more starts. DFT relaxed 4 of the proposed structures.", "known_errors": ["Against 9 binding energies of H, O and small molecules on Ru, Rh and Ir, derived from measurements, the mean absolute error was 0.33 eV (29% of the mean size) in rev-vdW-DF2, 0.49 (43%) in r²SCAN+rVV10, 0.33 (29%) in optB88-vdW and 0.29 (25%) in RPBE. In rev-vdW-DF2, all of them were too strong. RPBE's error is mostly that of NH₃ and two alkanes, which it binds too weakly or not at all. In rev-vdW-DF2, 7 differences between them of over 0.2 eV (0.61 on average) were 25% off, and 100% had the right sign. So rev-vdW-DF2 missed our pass mark (0.2 eV and 25%, with differences under 50% off and 85% right in sign). Trends between faces are barely tested. No measured case had a halogen, a precursor or a large ligand, or was on Mo or a compound.", "A random 75 early fragments were searched again, about three times as hard and from another seed. In rev-vdW-DF2 that found a state over 0.1 eV lower (3% of a mean formation energy) in 6 of them, by at most 0.8 eV. The larger ones among them had had about 50 to 65 starts on PET-MAD, where later ones have 112."], "formation_energy_eV": {"reaction": "CH4(g) + NH3(g) → CNH* + 3 H2(g)", "rev-vdW-DF2": 2.03, "r²SCAN+rVV10": 2.12, "optB88-vdW": 2.0, "RPBE": 2.88, "range": "0.88 eV, 39% of their mean size (0.12 eV without RPBE)", "signs": "agree"}, "in_rev-vdW-DF2": {"bonded": "C to 2 Al and 2 Ni; N to 1 Al and 1 Ni", "bonds_to_the_slab_Å": {"C1–Ni(s)": [1.89, 1.99], "C1–Al(s)": [1.98, 2.53], "N2–Al(s)": [1.94], "N2–Ni(s)": [2.08]}, "own_bonds_Å": {"C1–N2": 1.36, "N2–H3": 1.03}, "bader_charge_e": -1.49, "bader_charges_e": {"C1": -0.52, "N2": -1.37, "H3": 0.4}, "work_function_eV": {"clean": 4.89, "with_it": 4.45}, "d_band_centre_of_the_bonded_atoms_when_clean_eV": -1.53, "largest_move_of_a_slab_atom_Å": 0.3, "wavenumbers_cm-1": "263 306 363 440 504 586 1126 1214 3352", "poses_and_their_eV_above_it_on_the_structures_mesh": [["C to 2 Al and 2 Ni; N to 1 Al and 1 Ni", 0.0], ["C to 1 Ni", 0.38], ["C to 2 Ni", 0.41], ["C to 2 Al and 2 Ni; N to 1 Ni", 0.6]], "structure_Å": "C1 0.00 0.00 0.76; N2 0.54 -1.09 1.37; H3 0.21 -1.40 2.29; Al(s) -1.56 1.00 0.08; Al(s) 1.95 -1.46 0.09; Ni(s) 1.18 1.18 -0.12; Ni(s) -0.83 -1.59 -0.11"}, "run_times": ["a search for a fragment's poses with the learned potential PET-MAD (67 atoms): 118 s on 16 vCPUs (AMD EPYC).", "relaxations with a learned potential, and not DFT (67 atoms): 15 s on one shared H100.", "rev-vdW-DF2 relaxation of a slab, 5 runs (64 to 67 atoms): 23 to 62 s each on 16 vCPUs (AMD EPYC).", "rev-vdW-DF2 single point on a slab, with a search for lower electronic states, 3 runs (64 to 67 atoms): 11 to 178 s each on 16 vCPUs (AMD EPYC).", "r²SCAN+rVV10 single point on a slab, with a search for lower electronic states, 2 runs (64 to 67 atoms): 71 s each on 16 vCPUs (AMD EPYC).", "optB88-vdW single point on a slab, with a search for lower electronic states, 2 runs (64 to 67 atoms): 18 to 34 s each on 16 vCPUs (AMD EPYC).", "RPBE single point on a slab, with a search for lower electronic states, 2 runs (64 to 67 atoms): 17 to 25 s each on 16 vCPUs (AMD EPYC).", "rev-vdW-DF2 force constants of an adsorbate by finite differences in the DFT code (67 atoms): 143 s on 16 vCPUs (AMD EPYC)."]}